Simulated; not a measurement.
{"formula": "CaAg8Te6", "space_group": "R-3", "property": "Bader charges", "method": {"name": "r²SCAN+rVV10, with Bader's analysis of the density", "program": "our DFT code", "known_error": "In our tests on over 100 crystals, our DFT code's and VASP's mean charges of an element differed by 0.01 e in the median, and by about 0.3 e at most, in perchlorates, where our DFT code's match a calculation with all the electrons."}, "notes": ["A Bader charge is not an oxidation state: in a salt it's usually smaller, and in an alloy it also counts how the atoms share the space.", "Our own script averages the atoms' charges, and gives any maximum of the density on a bond between two like atoms of a non-metal or metalloid to those atoms.", "Electrons between the atoms, as in an electride, count as an atom's unless the density has a maximum there.", "The values leave out spin–orbit coupling."], "structure": {"cell": {"a": 7.667, "c": 22.385}, "sites": [["Ag", "6c", 0, 0, 0.4342], ["Ag", "18f", 0.0296, 0.2585, 0.1387], ["Ca", "3a", 0, 0, 0], ["Te", "18f", 0.0002, 0.2992, 0.2632]], "relaxed_in": "r²SCAN+rVV10", "starting_structure": "a calculated one from the Alexandria database"}, "values": {"mean_charges_e": {"Ag": 0.12, "Ca": 1.42, "Te": -0.39}, "mean_basin_volumes_Å3": {"Ag": 19.7, "Ca": 14.0, "Te": 34.6}}, "ground_state": {"method": "r²SCAN+rVV10", "program": "our DFT code", "energy_above_hull_meV_per_atom": 60, "magnetic_order": "none"}, "notes_on_the_results": {"notes": ["The remaining notes are on the crystal's structure and ground state.", "The ground state's Fermi level lies about 0.6 eV below a gap of about 0.9 eV, with 2 holes between them for every 15 atoms."]}, "run_times": {"this_property": ["Our DFT code, r²SCAN+rVV10 single point with Bader charges (15 atoms, 245 k-points): 21 s on 16 vCPUs (AMD EPYC)."]}}